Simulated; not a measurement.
{"formula": "ThCo2Ge2", "space_group": "I4/mmm", "property": "magnetic moments under pressure", "method": {"name": "r²SCAN, from cells of slightly less and more volume with the shape and atoms relaxed, at 0 K", "program": "dft", "known_error": "In our tests of r²SCAN on three strongly magnetic metals, the net moment's fall with pressure was within 12% of the measured one in two of them, but three times too small in YFe₂, and in 29 crystals whose d ln m/d ln V was 1 or more, another meta-GGA found no magnetic order in half, and typically differed by a factor of two in the rest."}, "notes": ["The values leave out spin–orbit coupling.", "The remaining notes are on the crystal's structure and ground state.", "r²SCAN can give a metal moments that are too large, or that the real one lacks, and can choose the wrong order."], "caution": "The crystal's structure or ground state is in some doubt; see the notes after the results.", "values": {"log_moment_slope_with_log_volume": 1.46, "hydrostatic_bulk_modulus_GPa": 143}, "structure": {"cell": {"a": 4.163, "c": 9.624}, "sites": [["Th", "2a", 0, 0, 0], ["Co", "4d", 0, 0.5, 0.25], ["Ge", "4e", 0, 0, 0.3638]], "relaxed_in": "r²SCAN", "starting_structure": "a calculated one from the Materials Project"}, "ground_state": {"method": "r²SCAN", "program": "dft", "energy_above_hull_meV_per_atom": 0, "magnetic_order": "ferromagnetic"}, "notes_on_the_results": {"notes": ["With 2% less and more volume (steps of 0.02 in ln V), and the shape and atoms relaxed, in the same magnetic order, the pressure changes by +2.99 and −2.72 GPa, which is a bulk modulus of 143 GPa. Each 1% of volume changes a by 0.32% and c by 0.37%.", "The integral of the spin density's size, which is 0.47 μB per atom, changes by −2.82% when squeezed and by +3.01% when stretched, so d ln m/d ln V is 1.46. The net moment changes by −0.041 and +0.044 μB per formula unit.", "The remaining notes are on the crystal's structure and ground state.", "Learned potentials relaxed some other structures of this formula and put them higher, and DFT didn't calculate them, so one may still be lower."]}, "run_times": {"this_property": ["r²SCAN relaxation in a fixed cell, 5 runs (5 atoms, 1,125 k-points, spin-polarised): from 7 s (1 step) to 14 s (3 steps) on 16 vCPUs (AMD EPYC), summing to 57 s."]}}